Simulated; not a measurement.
{"formula": "CaS", "space_group": "Fm-3m", "property": "surface energy and band edges", "of": {"face": "(1 1 0)", "termination": "half a plane of CaS, with CaS at 2.01 Å beneath it as cut"}, "method": {"name": "r²SCAN on a slab, with HSE06 for the band edges that are marked so", "program": "dft", "known_error": "In our tests on ten faces, ionisation energies were on average 0.4 eV off in HSE06 and 0.8 in r²SCAN, and up to 1.1 and 1.7 too low (MgO), and seven faces' affinities 0.3 and 0.4 eV off on average, and up to 0.9 and 1.2; the surface energy is untested."}, "notes": ["The cut leaves half of one plane on each side, and a face that ends in a whole plane can have very different values.", "The cut breaks 17.4 Ca–S (2.85 Å) bonds per nm², for the two new faces together.", "The slab is bare and stoichiometric. A learned potential (PET-OMat) chose its cut and starting positions, from which r²SCAN relaxed it, with its middle held. A reconstruction may have been missed.", "The remaining notes are on the crystal's structure and ground state.", "The gap in r²SCAN is typically 20 to 30% too narrow, by our tests."], "structure": {"cell": {"a": 5.696}, "sites": [["Ca", "4a", 0, 0, 0], ["S", "4b", 0.5, 0.5, 0.5]], "relaxed_in": "r²SCAN", "starting_structure": "a measured one from the Crystallography Open Database", "slab": {"atoms": 44, "thickness_A": 22.2, "surface_cell": {"a": 5.7, "b": 8.06, "gamma": 90.0}}}, "values": {"surface_energy_J_per_m2": 0.81, "ionisation_energy_eV": 5.1, "electron_affinity_eV": 2.3, "ionisation_energy_hse06_eV": 5.45, "electron_affinity_hse06_eV": 2.04, "gap_at_face_eV": 2.8, "tensile_surface_stress_averaged_over_directions_N_per_m": 0.5, "outer_atoms_move_out_from_slab_middle_A": {"Ca": -0.23, "S": -0.05}}, "ground_state": {"method": "r²SCAN", "program": "dft", "energy_above_hull_meV_per_atom": 0, "magnetic_order": "none"}, "notes_on_the_results": {"notes": ["Another cut of this face gives 1.05 J/m²."]}, "run_times": {"this_property": ["The learned potential PET-OMat, first guess at the structure, which DFT may not use (2 atoms): 7 s on 4 vCPUs (AMD EPYC).", "The learned potential PET-OMat, screening and relaxations of candidate slabs, 3 runs (at most 128 atoms): from 20 s (1 face) to 32 s (7 faces) on 16 vCPUs (AMD EPYC), summing to 77 s.", "r²SCAN relaxation in a fixed cell, 3 runs (cell with vacuum): from 12 s (10 atoms, 16 k-points, 3 steps) to 25 s (16 atoms, 12 k-points, 4 steps) on 4 vCPUs (AMD EPYC), summing to 52 s.", "r²SCAN relaxation in a fixed cell, 7 runs (cell with vacuum): from 11 s (22 atoms, 12 k-points, 4 steps) to 35 s (64 atoms, 6 k-points, 4 steps) on 16 vCPUs (AMD EPYC), summing to 2.1 min.", "r²SCAN single point, 16 runs: from 5 s (10 atoms, 9 k-points, cell with vacuum) to 53 s (32 atoms, 12 k-points, cell with vacuum) on 4 vCPUs (AMD EPYC), summing to 4.9 min.", "r²SCAN single point, 4 runs (cell with vacuum): from 13 s (32 atoms, 16 k-points) to 31 s (64 atoms, 8 k-points) on 16 vCPUs (AMD EPYC), summing to 85 s.", "r²SCAN single point with band energies, 3 runs: from 4 s (2 atoms, 6×6×6 k-mesh, bands at 1 k-point) to 22 s (14 atoms, 25 k-points, bands at 23 k-points, cell with vacuum) on 4 vCPUs (AMD EPYC), summing to 30 s.", "r²SCAN single point with band energies, 4 runs (cell with vacuum): from 17 s (22 atoms, 20 k-points, bands at 33 k-points) to 90 s (64 atoms, 8 k-points, bands at 18 k-points) on 16 vCPUs (AMD EPYC), summing to 3.1 min.", "HSE06 single point (2 atoms, 6×6×6 k-mesh): 16 s on 16 vCPUs (Intel Xeon).", "HSE06 single point, 5 runs (cell with vacuum): from 7 s (10 atoms, 9 k-points) to 47 s (48 atoms, 3 k-points) on 16 vCPUs (AMD EPYC), summing to 2.4 min.", "Together these used 3.2 vCPU-hours.", "These runs were for 5 cuts of its faces together."]}}